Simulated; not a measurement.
{"formula": "Sc4IrAg", "space_group": "F-43m", "property": "optical response and colour of a metal", "method": {"name": "r²SCAN", "program": "dft", "known_error": "In our tests on 21 metals, its reflectance near 633 nm missed the measured one by 4 percentage points in the median, but by 19 to 28 in copper, TiN and AuAl₂, and in an earlier test by 38 in VN."}, "notes": ["The spectrum is that of independent particles, without local fields or spin–orbit coupling. The free electrons' damping isn't calculated, but taken as 0.1 eV. The transitions between bands are smeared by 0.1 eV, and their lifetimes, which would smooth peaks and dips, are left out.", "A reflectance is a flat surface's at normal incidence, and the colour is that of its mirror reflection in daylight. They and ε are means over polarisations. The film is free-standing and has that mean ε, and the sunlight is AM1.5G. The sphere is far smaller than the wavelength, and a value for a range is a mean over photon energy. The dip is the lowest clear local minimum from 390 to 750 nm, and its place is only rough.", "The lowest plasmon is taken as the first energy at which ε₁ rises through zero with an ε₂ under 2, or under 5 if that zero is sharp. The strongest peak of energy loss can lie far higher. Over 8 eV ε₁ often grazes zero, so the plasmon can be many eV wide, and another zero could have counted. Its energy hasn't been tested against measurement."], "values": {"unscreened_plasma_energy_of_free_electrons_eV": 1.27, "lowest_plasmon_eV": 11.88, "interband_onset_eV": null, "reflectance_percent": {"450 nm": 51, "550 nm": 60, "633 nm": 58, "650 nm": 57}, "permittivity_at_633_nm": {"ε1": 1.7, "ε2": 28}, "dip_in_reflectance": {"wavelength_nm": 420, "reflectance_percent": 42}, "interband_ε2": {"0.5 eV": 63, "0.75 eV": 34, "1 eV": 28, "1.25 eV": 27, "1.5 eV": 23, "2 eV": 27, "3 eV": 11, "5 eV": 6.7}, "colour_CIELAB": {"L*": 82, "a*": -5, "b*": 7, "C*": 9}, "sunlight_absorbed_by_an_opaque_piece_percent": 44, "daylight_through_a_10_nm_film_percent": 19, "absorption_of_a_small_sphere_in_water_um2_per_um3": {"400 to 700 nm": 17, "700 to 1350 nm": 4.9}, "mean_interband_ε2_from_800_to_2500_nm": 32}, "structure": {"cell": {"a": 12.586}, "sites": [["Sc", "16e", 0.1075, 0.1075, 0.1075], ["Sc", "24f", 0.313, 0, 0], ["Sc", "24g", 0.5627, 0.25, 0.25], ["Ir", "16e", 0.8948, 0.8948, 0.8948], ["Ag", "16e", 0.3329, 0.3329, 0.3329]], "relaxed_in": "r²SCAN", "starting_structure": "a calculated one from the Alexandria database"}, "ground_state": {"method": "r²SCAN", "program": "dft", "energy_above_hull_meV_per_atom": 27, "magnetic_order": "none"}, "notes_on_the_results": {"notes": ["The mean ε₁ first rises through zero at 0.69 eV, but with an ε₂ of 36 that is too damped to count as a plasmon. The lowest zero that is sharp, or has little loss, is the plasmon at 11.88 eV.", "Up to 8 eV, the mean ε₂ of the transitions between bands has local peaks of 13 at 3.2 eV and 5.4 at 6.8 eV. It is already over 1 at 0.3 eV, the lowest energy that is looked at, so no onset is given. A clear window, in which it stays under 1 just above the plasmon, is looked for only where the plasmon lies under 5 eV.", "Between 0.5 and 5 eV, a small sphere of it in water absorbs with its most prominent peak at 2.81 eV, where its cross-section for each volume is 32 μm² per μm³ and ε is −2.4 + 9.4i. By 5 eV that cross-section has risen further, to 76. The sphere's plasmon needs ε₁ near −3.5 and a small ε₂."]}, "run_times": {"this_property": ["r²SCAN single point with independent-particle optics (24 atoms, 5×5×5 k-mesh, 403 bands, k·p interpolation between the k-points): 8.8 min on 4 vCPUs (Intel Xeon)."]}}